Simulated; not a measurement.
{"formula": "ZnS", "space_group": "R3m", "property": "point defect", "of": {"defect": "N on S's site", "site": ["S", "3a", 0, 0, 0.3166]}, "method": {"name": "HSE06 supercell at one k-point, with the atoms held where r²SCAN left them after a search in PBEsol, and corrected for its size", "program": "VASP 6.6.1, with our DFT code for the band gap and the permittivities, and pydefect 0.10.1 for the correction", "known_error": "Only two deep acceptors' levels were checked, which were 0.06 and 0.13 eV deeper than measured."}, "notes": ["Only the nearest neighbours are listed, so longer bonds may be left out.", "The remaining notes are on the crystal's structure and ground state.", "The gap in r²SCAN is typically 20 to 30% too narrow, by our tests."], "caution": "Some of these results are doubtful; see the notes after them.", "values": {"host_band_gap_eV": 3.42, "stable_charges": [0, -1], "further_charges_may_be_stable": true, "transition_levels": [{"charges": "0/-1", "above_valence_band_eV": null, "below_conduction_band_eV": null}]}, "structure": {"cell": {"a": 3.807, "c": 46.802}, "sites": [["Zn", "3a", 0, 0, 0], ["Zn", "3a", 0, 0, 0.1334], ["Zn", "3a", 0, 0, 0.2667], ["Zn", "3a", 0, 0, 0.4001], ["Zn", "3a", 0, 0, 0.5335], ["S", "3a", 0, 0, 0.0499], ["S", "3a", 0, 0, 0.1833], ["S", "3a", 0, 0, 0.3166], ["S", "3a", 0, 0, 0.45], ["S", "3a", 0, 0, 0.5834]], "relaxed_in": "r²SCAN", "starting_structure": "a measured one from the Crystallography Open Database"}, "ground_state": {"method": "r²SCAN", "program": "our DFT code", "energy_above_hull_meV_per_atom": 0, "magnetic_order": "none"}, "notes_on_the_results": {"notes": ["Charges from +3 to −1 were calculated, in a supercell of 70 atoms whose images lie 10.1 Å apart. There, at one k-point, VASP relaxed 15 defect structures with PBEsol, and then, with r²SCAN, the best at each charge that the defect held. A relaxation stops, often at its first step in the second functional, once it is predicted to gain under 4 meV more in the first or 8 meV in the second, and that gain is counted. One that runs out of steps may have up to 50 meV left. The size correction (after Kumagai and Oba) uses a static permittivity of 8.3 to 8.7 by axis. Of three sites it is on the one that is lowest at a charge of −1, by 0.01 and 0.02 eV in PBEsol. Its other charges were started only there, and on another site its levels may differ. Of the five sites that S has, only three were calculated.", "VASP then ran HSE06 on four of the defect's structures and on the perfect cell, with the atoms held. Those are the states that were stable in r²SCAN or might become so, and the hybrid hasn't tested any other charge. The valence-band top is the perfect cell's highest level, moved by r²SCAN's step from its k-point to the true top, and the gap of 3.4 eV is HSE06's by our DFT code.", "A carrier that is widely spread in r²SCAN isn't shown to be localised in the hybrid. In so small a cell its exchange with itself and the size correction then make its level too deep, so that isn't settled. In our tests such acceptors came out 0.15 to 0.35 eV deeper than measured.", "A charge of +1 isn't counted, since its last carriers may belong to the host, and stay near the defect only in so small a cell. But it may be a real state of the defect.", "As the Fermi level rises through the gap, the defect's charge seems to go from +1 to 0, then −1. (+1/0) isn't settled, and came out 0.19 eV above the valence-band top and 3.23 eV below the conduction-band bottom. (0/−1) isn't settled, and came out 0.28 eV above the valence-band top and 3.15 eV below the conduction-band bottom.", "Counting from the valence-band top, the study from r²SCAN's energies, in the same gap, has (+1/0) not settled; (0/−1) not settled. Not all of that study's levels are settled.", "At a charge of −1, it has 4 Zn at 1.96 Å, where S had 4 Zn at 2.33 Å. At a charge of 0, with one unpaired electron, it has 4 Zn at 1.97 Å, where S had 4 Zn at 2.33 Å. At a charge of +1, it has 1 S at 1.83 Å and 3 Zn at 2.00 to 2.04 Å, where S had 4 Zn at 2.33 Å, and lies 1.1 Å off the site, and one S atom has moved 1.0 Å towards the defect's site.", "At a charge of +2, HSE06 leaves a force of 1.6 eV/Å, net of any in the perfect cell, on an atom of a localised state that misses being stable by 0.30 eV, so that state might gain up to some tenths of an eV by relaxing. At a charge of 0 the structure wasn't relaxed in the hybrid, and may spread the hole too far in so polar a crystal, so its level may be deeper.", "HSE06 often makes so wide a gap too narrow, by a few tenths of an eV or, in the widest, by over 2 eV, so levels may lie further from one edge or both than is given, and one just inside the true gap may be missed.", "Another form of this crystal is 2 meV per atom lower, so this one may be unstable to a distortion that this supercell can't hold."]}, "run_times": {"this_property": ["Our DFT code, r²SCAN single point (10 atoms, 64 k-points): 6 s on 4 vCPUs (Intel Xeon).", "Our DFT code, HSE06 single point (10 atoms, 64 k-points): 31 s on 16 vCPUs (Intel Xeon).", "Our DFT code, r²SCAN single point with band energies (10 atoms, 121 k-points, bands at 4 k-points): 17 s on 4 vCPUs (Intel Xeon).", "Our DFT code, r²SCAN DFPT Γ-point phonons, permittivity and Born charges with their ground state (10 atoms, 100 k-points, 240-point k-mesh for the field's response in a reduced basis): 8.2 min on 16 vCPUs (Intel Xeon).", "pydefect, finite-size charge corrections, 23 runs: 2 to 4 s each on 4 vCPUs (AMD EPYC), summing to 53 s.", "Its runs, timed or not, include those on the perfect crystal, and the semilocal search for the defect's structures."]}}